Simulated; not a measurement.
{"formula": "Eu3Pd4As4", "space_group": "Pmmm", "property": "magnetic moments under pressure", "method": {"name": "r²SCAN, from cells of slightly less and more volume with the shape and atoms relaxed, at 0 K", "program": "dft", "known_error": "In our tests of r²SCAN on three strongly magnetic metals, the net moment's fall with pressure was within 12% of the measured one in two of them, but three times too small in YFe₂, and in 29 crystals whose d ln m/d ln V was 1 or more, another meta-GGA found no magnetic order in half, and typically differed by a factor of two in the rest."}, "notes": ["The remaining notes are on the crystal's structure and ground state.", "r²SCAN puts Eu's filled 4f levels too high, which narrows the gap of a compound of divalent Eu or closes it, and its volume can be 5% too small.", "r²SCAN can choose the wrong magnetic order in a metal."], "values": {"log_moment_slope_with_log_volume": 0.04, "hydrostatic_bulk_modulus_GPa": 87.1}, "structure": {"cell": {"a": 4.16, "b": 4.307, "c": 12.764}, "sites": [["Eu", "1a", 0, 0, 0], ["Eu", "2r", 0, 0.5, 0.2987], ["Pd", "1c", 0, 0, 0.5], ["Pd", "1h", 0.5, 0.5, 0.5], ["Pd", "2s", 0.5, 0, 0.1898], ["As", "2s", 0.5, 0, 0.3828], ["As", "2t", 0.5, 0.5, 0.0997]], "relaxed_in": "r²SCAN", "starting_structure": "a calculated one from the Materials Project"}, "ground_state": {"method": "r²SCAN", "program": "dft", "energy_above_hull_meV_per_atom": 0, "magnetic_order": "antiferromagnetic"}, "notes_on_the_results": {"notes": ["With 2% less and more volume (steps of 0.02 in ln V), and the shape and atoms relaxed, in the same magnetic order, the pressure changes by +1.83 and −1.66 GPa, which is a bulk modulus of 87.1 GPa. Each 1% of volume changes a by 0.52%, b by 0.26% and c by 0.22%.", "The integral of the spin density's size, which is 1.91 μB per atom, changes by −0.09% when squeezed and by +0.09% when stretched, so d ln m/d ln V is 0.04."]}, "run_times": {"this_property": ["r²SCAN relaxation in a fixed cell, 6 runs (22 atoms, 192 k-points, spin-polarised): from 89 s (1 step) to 2.6 min (4 steps) on 16 vCPUs (AMD EPYC), summing to 12 min."]}}